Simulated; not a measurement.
{"formula": "NdMnO3", "space_group": "Pnma", "property": "lattice thermal conductivity", "of": {"temperature_K": 600}, "method": {"name": "the phonons' Boltzmann equation with three-phonon, four-phonon and isotope scattering but none by spins, and wave-like tunnelling between branches, on forces from r²SCAN+U", "program": "Our DFT code, phono3py 4.13 and FourPhonon 1.3, with our own scripts for the force constants", "known_error": "In our test of r²SCAN near 300 K on 7 crystals with such strongly damped phonons, it was typically a factor of 1.4 from the measured value, and mostly too low. None of those was a metal or a magnet, or held hydrogen."}, "notes": ["The conductivity is a mean over directions, for the perfect lattice as it is at 0 K, whether or not that survives to this temperature.", "The force constants were fitted to the forces in 70 randomly displaced supercells, without the long-range forces of Born charges, for which the crystal's gap in r²SCAN+U is too narrow.", "The forces are those of the ferromagnetic state that was calculated, at 0 K. Heat that the spins carry is left out, and so is their scattering of phonons. That scattering would lower the lattice's part, above all where the spins are disordered. In our test at 300 K, MnF₂, MnO and MnTe, and NiO and Fe₂O₃ with a U, came out at 0.7 to 1.4 times their measured conductivities, but Cr₂O₃ at 3.4 times.", "The strongest bonds set the cubic forces' share, which says little of a loosely held atom.", "The carriers' medians are weighted by the heat that each mode carries, and that of the free path needn't be the product of the other two. These medians follow whichever modes still carry the heat, so more scattering can raise them.", "Branches are counted from the lowest at each wavevector.", "The phonons' mesh has 315 wavevectors, and a listed mode's share of the heat is that of all its equivalent wavevectors together. The modes nearest Γ also stand for the longer waves that the mesh misses, so their shares, and those of the lowest frequencies, depend on the mesh.", "Tunnelling between branches is in the conductivity, and is left out of the shares of the heat and of the medians.", "The 4f levels of Nd, which scatter phonons and hold heat in a real crystal, are left out.", "The heat capacity and the diffusivity too are the vibrations' alone.", "Wavevectors q are in the reciprocal axes of the conventional cell.", "Our tests of these vibrations against measurement had no crystal with a partly filled 4f shell in the core.", "The remaining notes are on the crystal's structure and ground state.", "Nd is calculated as trivalent, with its 4f electrons held in the core, so their moment and levels are left out. Its PAW file is pslibrary's, regenerated with an added f projector that was set by agreement with VASP.", "In our tests on oxides, the gap in r²SCAN with a U missed measured ones by 0.5 eV on average, and was about as often too wide as too narrow.", "r²SCAN+U can choose the wrong magnetic order, or give one to a crystal that really has none."], "caution": "Some of these results are doubtful; see the notes after them.", "structure": {"cell": {"a": 5.852, "b": 7.595, "c": 5.435}, "sites": [["Nd", "4c", 0.0709, 0.25, 0.4853], ["Mn", "4a", 0, 0, 0], ["O", "4c", 0.4769, 0.25, 0.5907], ["O", "8d", 0.1838, 0.5456, 0.7145]], "relaxed_in": "r²SCAN+U (U = 1.7 eV on Mn)", "starting_structure": "a calculated one from the Materials Project"}, "values": {"conductivity_W_per_m_K": 3.4, "conductivity_by_axis_W_per_m_K": {"a": 2.9, "b": 4.2, "c": 3.2}, "isotopically_pure_conductivity_W_per_m_K": 3.4, "conductivity_in_100_nm_grains_W_per_m_K": 2.8, "conductivity_by_axis_within_one_100_nm_grain_W_per_m_K": {"a": 2.4, "b": 3.5, "c": 2.6}, "frequency_below_which_heat_is_carried_in_100_nm_grains_cm-1": {"50%": 75, "90%": 418}, "percent_of_heat_by_the_lowest_three_branches_in_100_nm_grains": 61, "lattice_thermal_diffusivity_mm2_per_s": 1.1, "isochoric_heat_capacity_MJ_per_m3_K": 3.23, "heat_carriers": {"median_free_path_nm": 16, "median_speed_km_per_s": 2.9, "median_lifetime_ps": 4.7, "percent_of_heat_capacity_that_carries_half_the_heat": 0.68}, "frequency_below_which_heat_is_carried_cm-1": {"50%": 69, "90%": 372}, "percent_of_heat_by_frequency_cm-1": {"0 to 50": 33, "50 to 100": 40, "100 to 150": 8, "150 to 200": 2, "200 to 250": 2, "250 to 300": 2, "300 to 350": 2, "350 to 400": 3, "400 to 450": 3, "450 to 500": 2, "over 500": 4}, "percent_of_heat_by_branch": {"1": 19, "2": 28, "3": 22, "4": 3, "5": 2, "6": 1, "7 to 60": 24}, "modes_that_carry_the_most_heat": [{"branch": 3, "at": "q = (0, 0, 1/9)", "equivalent_wavevectors": 2, "frequency_cm-1": 41, "speed_km_per_s": 5.8, "lifetime_ps": 22, "percent_of_heat": 4.2}, {"branch": 2, "at": "q = (1/7, 0, 0)", "equivalent_wavevectors": 2, "frequency_cm-1": 30, "speed_km_per_s": 3.6, "lifetime_ps": 38, "percent_of_heat": 3.7}, {"branch": 2, "at": "q = (0, 1/5, 0)", "equivalent_wavevectors": 2, "frequency_cm-1": 33, "speed_km_per_s": 3.6, "lifetime_ps": 29, "percent_of_heat": 3.1}, {"branch": 3, "at": "q = (1/7, 1/5, 1/9)", "equivalent_wavevectors": 8, "frequency_cm-1": 83, "speed_km_per_s": 5.2, "lifetime_ps": 4.7, "percent_of_heat": 2.8}, {"branch": 3, "at": "q = (1/7, 1/5, 0)", "equivalent_wavevectors": 4, "frequency_cm-1": 74, "speed_km_per_s": 5.5, "lifetime_ps": 6.8, "percent_of_heat": 2.7}, {"branch": 3, "at": "q = (0, 1/5, 1/9)", "equivalent_wavevectors": 4, "frequency_cm-1": 71, "speed_km_per_s": 5.8, "lifetime_ps": 5.7, "percent_of_heat": 2.5}, {"branch": 2, "at": "q = (1/7, 1/5, 1/9)", "equivalent_wavevectors": 8, "frequency_cm-1": 45, "speed_km_per_s": 3.0, "lifetime_ps": 12, "percent_of_heat": 2.4}, {"branch": 2, "at": "q = (1/7, 0, 1/9)", "equivalent_wavevectors": 4, "frequency_cm-1": 39, "speed_km_per_s": 3.5, "lifetime_ps": 15, "percent_of_heat": 2.2}], "heat_capacity_weighted_anharmonic_linewidth_percent_of_frequency": 4.2, "cubic_forces_at_classical_thermal_displacements_percent_of_harmonic": 21, "four_phonon_percent_of_heat_carrying_phonons_scattering": 8, "tunnelling_percent_of_conductivity": 18}, "ground_state": {"method": "r²SCAN+U", "program": "our DFT code", "energy_above_hull_meV_per_atom": 0, "magnetic_order_without_4f_moments": "ferromagnetic"}, "notes_on_the_results": {"notes": ["The conductivity would be 7% higher without four-phonon scattering, and unchanged in the relaxation-time approximation.", "Our own correction for the longest sound waves, which phono3py's mesh samples poorly, gives 13% of the conductivity.", "The grains' walls are taken to scatter every phonon. The conductivity in grains includes 0.63 W/(m K) of tunnelling, which was calculated again with the walls' scattering added to the modes' widths. The values by axis within one grain include tunnelling.", "Tunnelling isn't calculated again for the mean values without four-phonon scattering and with one isotope of each element, but is held at 0.63 W/(m K).", "By the fitted force constants, the lowest optical mode at Γ is 93 cm⁻¹, moving the atoms mostly along b, with 86% of its kinetic energy on Nd and 11% on Mn; and the lowest mode of the waves that double the cell, at q = (1/2, 0, 1/2), is 69 cm⁻¹, with 80% of its kinetic energy on Nd, 10% on Mn and 10% on O. A mode can be low because its atoms are heavy, so these shares needn't show which atom is held most loosely.", "At 600 K its phonons are strongly damped. Heat then also shifts their frequencies, which is left out, and can change the value by a third or more.", "A separate calculation of its harmonic spectrum, by frozen waves, found no imaginary mode at its own wavevectors.", "The remaining notes are on the crystal's structure and ground state.", "The crystal's relaxation began in space group P2_1/c with 20 atoms in the primitive cell, and ended within 0.03 Å of the higher symmetry of space group Pnma.", "The gap depends on the magnetic order: on the k-points of the final runs in r²SCAN+U, an order with opposed spins at +5.6 meV per Mn has a gap about 1.1 eV wider than the given order's."]}, "run_times": {"this_property": ["Drawing of randomly displaced supercells: 2 s on 4 vCPUs (Intel Xeon).", "Our DFT code, r²SCAN+U single point, 74 runs (spin-polarised): from 40 s (60 atoms, 3×3×3 k-mesh) to 10 min (100 atoms, 48 k-points) on 16 vCPUs, summing to 3.3 h.", "phono3py and FourPhonon, phonon Boltzmann transport with three-phonon scattering and randomly sampled four-phonon processes, after a fit of force constants to given forces (20 atoms, 315 three-phonon q-points): 4.6 min on 16 vCPUs (AMD EPYC).", "Together these used 53 vCPU-hours."]}}